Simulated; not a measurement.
{"film": "amorphous In–Zn oxide (In:Zn = 1:3)", "defect": "one added H", "method": "Plane-wave PAW DFT in VASP 6.6.1, with the potentials In_d, Ga_d_GW, Zn, O and H, at 450 eV, in a periodic amorphous cell of about 72 metal atoms, made self-consistent at the one k-point (¼, ¼, ¼). Each run begins with a rough one in PBEsol, which in a charged cell gives a BRMIX warning, as it starts from neutral atoms. Every run is a single point at a structure that r²SCAN relaxed in our DFT code, in a cell that a learned potential had quenched. A defect's structure is a minimum from a search about one site. It needn't be the lowest there, nor its charge the stable one. The cell has one defect for about 100 O, and a uniform background cancels any charge. Its O are matched to the perfect film's by the least movement, which also names any vacant site, and a distance from the defect is from the nearest of that site and its H. r²SCAN and LAK are meta-GGAs, and HSE06 is a screened hybrid. A quadrupole coupling, as NMR sees it, is C_Q = eQV_zz/h, where V_zz is the largest principal value in size of the electric field gradient at the nucleus, with the atoms at rest and no spin. η is that tensor's asymmetry, from 0 to 1, and near 1 the sign of C_Q means little. Q is 2.85783 for ²H, −25.58 for ¹⁷O, 772 for ¹¹⁵In, 107 for ⁷¹Ga and 122 for ⁶⁷Zn, in mb (Pyykkö, Mol. Phys. 116, 1328, 2018), the last good to 8%. The cores are frozen, so their polarisation is left out. The atoms described are any H, any hydroxyl's O, the nearest metal to any H on metal and, where electrons are trapped, the nearby metal or pair of metals whose spheres gain most s electrons in r²SCAN. Beside an H, those must also match the metals that hold the electrons in our DFT code. If that leaves no O or no metal, the most changed one is added, which is that within 4 Å whose 1s level the defect moves most, up or down. In, Ga and Zn count as bonded to O within 2.65, 2.35 and 2.5 Å, and to H within 2.45, 2.2 and 2.25, and H to O within 1.3.", "film's_making": "The film is modelled by 7 cubic, periodic and stoichiometric cells of 153 atoms, with no surface and no hydrogen of their own. A learned potential cooled each from a melt, at 30 K/ps from 1,900 to 700 K, at no pressure. Most compositions were cooled more slowly, but those like this one then tend to crystallise. 3 more of this film's cells were dropped for beginning to crystallise. r²SCAN relaxed the cells to zero pressure, though a cube keeps a shear stress of about 1 GPa, and aged them: it put a vacancy (neutral, and +2) or a proton at each O, or a hydride beside each metal atom, relaxed, undid that and relaxed again, and kept any form that was over 0.04 eV lower with no O–O or metal–metal bond. A wider search can still find lower ones. A sputtered or ALD film isn't made so, and its structure may differ.", "known_errors": "Against PySCF's r²SCAN with all electrons in 11 small molecules, the gradients at In, Ga and Zn were on average 10 to 12% too small with the usual potentials, and 2 to 4% with semicore ones, which free the next s and p shells. With either they were about 4% too small at O, and 3% too large at H. In four cells of amorphous InGaZnO₄, semicore potentials raised In's by 10%, Ga's by 9% and Zn's by 4%. No value here is corrected for that. In five defects' cells with the usual potentials, a cutoff of 600 eV or four k-points moved an element's in r²SCAN by under 1% on average. No larger cell was tried, and no second code has repeated a film.", "lab_check": "Against seven measured couplings of Zn, Ga and O in crystalline oxides and hydroxides, r²SCAN's median miss was 20%, which misses our bar of 15%, LAK's 20% and HSE06's 18%. r²SCAN's were 20 to 26% too small at three Ga, 43% at the one Zn, and up to 17% too large at three O. With semicore potentials, which we tried afterwards, its median miss was 18%. We found none at In or H, or in a film.", "series": "Quadrupole couplings: added H atoms in amorphous In–Zn oxide (In:Zn = 1:3)", "cell": {"name": "cell 3, site 128", "atoms_with_no_defect": "In18 Zn54 O81", "side_Å": 12.39, "film's_density_g/cm³": 6.03}, "charge": "−1", "hydrogen_is": "H on metal", "atoms_within_4_Å_of_the_defect_or_described_below,_by_their_numbers_in_this_cell,_xyz_in_Å": "H 153: 0.00 0.00 0.00; In 5: 1.10 1.53 -0.68; In 7: -0.76 -1.90 0.43; Zn 28: -2.02 1.29 0.08; O 141: -0.45 2.49 0.42; O 111: -2.43 -0.70 0.44; O 76: 0.13 -2.10 -1.54; Zn 64: 1.36 -0.29 2.22; O 81: 2.15 -0.20 -1.53; Zn 69: 0.43 -0.43 -2.60; O 90: 1.11 -2.06 1.36; O 128: 2.23 1.20 1.18; O 136: -0.50 0.13 2.83; O 100: -0.07 1.42 -2.63; In 15: 2.20 -2.10 -0.54; Zn 29: -2.38 -0.59 2.41; In 11: -0.67 2.31 2.57; O 95: -2.96 1.14 -1.55; O 152: -2.69 1.99 1.87; In 6: -3.63 -0.77 -1.44", "about_this_form": ["This form came from a search for H on metal, which usually isn't the lowest at this charge: in r²SCAN a hydroxyl beside a metal–metal bond is often lower."], "nuclei": [{"nucleus": "²H of atom 153", "is": "an H on metal", "neighbours_(and_how_many_O_each_metal_has)": "In at 2.00 Å (5 O), In at 2.09 Å (4 O); nearest O at 2.56 and 2.57 Å", "C_Q_MHz": {"r²SCAN": 0.041, "LAK": 0.043, "HSE06": 0.042}, "η": {"r²SCAN": 0.13, "LAK": 0.13, "HSE06": 0.12}}, {"nucleus": "¹⁷O of atom 141", "is": "the most changed O within 4 Å", "neighbours_(and_how_many_O_each_metal_has)": "Zn at 1.97 Å (5 O), Zn at 2.00 Å (4 O), In at 2.13 Å (5 O), In at 2.16 Å (6 O)", "from_the_defect_Å": 2.56, "in_the_perfect_film": "Zn at 1.97 Å (4 O), Zn at 2.03 Å (5 O), In at 2.10 Å (5 O), In at 2.18 Å (6 O)", "moved_from_there_Å": 0.11, "in_the_perfect_film_in_r²SCAN": {"C_Q_MHz": -1.6, "η": 0.36}, "C_Q_MHz": {"r²SCAN": -0.63, "LAK": -0.5, "HSE06": -0.8}, "η": {"r²SCAN": 0.49, "LAK": 0.65, "HSE06": 0.52}}, {"nucleus": "¹¹⁵In of atom 5", "is": "the nearest metal to an H on metal", "neighbours": "O at 2.09, 2.13, 2.19, 2.20 and 2.28 Å; H at 2.00 Å; nearest metal Zn at 2.82 Å", "from_the_defect_Å": 2.0, "in_the_perfect_film": "O at 2.03, 2.10, 2.14, 2.19 and 2.24 Å; nearest metal Zn at 2.90 Å", "moved_from_there_Å": 0.21, "in_the_perfect_film_in_r²SCAN": {"C_Q_MHz": 112, "η": 0.47}, "C_Q_MHz": {"r²SCAN": 122, "LAK": 123, "HSE06": 128}, "η": {"r²SCAN": 0.63, "LAK": 0.62, "HSE06": 0.64}}], "other_atoms_within_4_Å": {"columns": "the atom (and its neighbours), its distance from the defect in Å, C_Q in MHz in the perfect film in r²SCAN, the same here in r²SCAN, LAK and HSE06, and η here in r²SCAN", "rows": ["In 7 (4 O and 1 H, was 5 O) 2.09 -196 -243 -241 -257 0.96", "Zn 28 (4 O) 2.40 -27.1 -25.3 -25.5 -26.3 0.88", "O 111 (In2Zn2) 2.57 3.06 3.60 3.39 3.80 0.46", "O 76 (In2Zn2) 2.60 2.25 1.60 1.48 1.70 0.86", "Zn 64 (4 O) 2.62 16.0 14.7 15.0 14.8 0.43", "O 81 (In2Zn2) 2.64 2.49 -2.06 -1.95 -2.21 0.95", "Zn 69 (4 O) 2.67 22.1 22.7 23.2 23.3 0.80", "O 90 (In2Zn2) 2.71 1.55 -1.35 -1.26 -1.44 0.65", "O 128 (InZn3) 2.80 -1.07 -0.89 -0.89 -0.85 0.86", "O 136 (InZn3) 2.88 -2.52 -2.73 -2.66 -2.74 0.23", "O 100 (InZn3) 2.99 2.60 -2.56 -2.48 -2.63 0.87", "In 15 (6 O) 3.08 -73 -69 -68 -71 0.70", "Zn 29 (4 O, was 5 O) 3.43 -15.4 -11.1 -11.3 -11.6 0.35", "In 11 (6 O) 3.51 158 154 153 163 0.84", "O 95 (InZn2) 3.53 3.57 3.76 3.36 3.97 0.80", "O 152 (InZn3, was InZn4) 3.83 1.84 2.07 1.96 2.12 0.66", "In 6 (5 O) 3.98 -287 -287 -284 -307 0.70"]}, "run_times": ["r²SCAN ground state, with core levels and field gradients, in VASP, 2 runs (153 to 154 atoms): 359 to 362 s each on 16 vCPUs (AMD EPYC, Intel Xeon).", "LAK ground state, with core levels and field gradients, in VASP (154 atoms): 508 s on 16 vCPUs (Intel Xeon).", "HSE06 ground state, with core levels and field gradients, in VASP (154 atoms): 2,517 s on 16 vCPUs (AMD EPYC)."]}